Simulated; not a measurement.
{"material": "ZrO2 with Nb on 12.5% of the cation sites and compensating vacancies on 3.12% of the cation sites, stress-free", "series": ["Fluorite oxides with 4 Nb on cation sites and 1 cation vacancy, in a cell of 32 formula units, stress-free: the host changes", "ZrO2 with 4 X on cation sites and 1 cation vacancy, in a cell of 32 formula units, stress-free: the element X changes"], "method": "Plane-wave PAW DFT in our DFT code, with static nuclei, in a neutral periodic cell of 32 formula units, Zr27Nb4O64. Structures were searched with the learned potential PET-MAD, which also proposed the steps, and relaxed on r²SCAN+rVV10's forces at the k-point (¼, ¼, ¼). Values in r²SCAN, PBEsol and LDA are each relaxed again in that functional, on its own lattice, and HSE06's are single points on the r²SCAN+rVV10 structures. Energies, gaps and charges are taken on four k-points that include Γ, after a search for lower electronic states, which also tries spin in the main method, and in the others if the gap is narrow. A gap is between the last filled and the first empty level there, a defect's included. The smooth cutoff is centred at 570 eV, or 510 eV in HSE06. The cell's edges are free and its angles held. The polar phase's long axis is a, its polar and spacer layers alternate along b, and its polar axis is c. Space groups are those of the pure oxides. The starting state was tested for a plateau by relaxing its atoms further, towards 0.001 eV/Å, and then its cell if they moved, and any fall of over 0.5 meV per formula unit was kept. The reversed states and any minimum on a route weren't tested so. The cations are in one fixed quasi-random arrangement. Coordinations are Hoppe's effective ones, with their weighted bond lengths. The dopants' and vacancies' sites aren't searched again in the reversed state, so it can differ in energy. Uniform reversal is a climbing elastic band on which the rows of anions along c are held in step, as is the ions' net shift along a and b. The atoms are otherwise free. A barrier is its top over the starting state. That top wasn't tested for a second unstable direction, so a lower way may lie beside it. The polarisation is half the charge that a reversal moves along c, by Berry phases. Those phases, and the images' and the reversed state's energies, are at (¼, ¼, ¼). The steepest slope is the field along c at which the band's own path would run downhill throughout. Nothing is relaxed in a field, so it only estimates the intrinsic coercive field. Real films switch by nuclei and moving walls, at lower fields. The free path holds no atoms, and its barrier depends on the cell's size. It was searched with PET-MAD, on which its way between the saddles rests. The other methods have only the saddle that is highest in the main one.", "known_errors": ["The checks against measurements give mean differences, for r²SCAN+rVV10 unless another method is named. Our marks were set beforehand. A value's is in brackets, and changes between compositions or stresses have to be within 50% of their size, with 80% going the right way.", "The polarisation by the tetragonal route, against spontaneous ones inferred from Y-doped HfO2 films: 12% off on 3 values (mark 20%). This met our marks.", "That polarisation, against √3 times the remanent one of (111) HfO2 films with Ce, Y or Zr: 2.1 times as large on 5 values (mark 20%); the changes are 46% off; 2 of 2 go the right way. This missed our marks. A remanent value counts only the part of a film that is polar and switches.", "The steepest slope of a uniform reversal's energy against its polarisation, on the route where it's least, against the coercive fields along c of (111) HfO2 films with Ce, Y or Zr: 7.7 times as large on 5 values (mark 50%). This missed our marks. Films switch by nuclei and moving walls.", "Barriers have no measured values. Other dopants weren't checked, nor the effects of vacancies or strain.", "VASP's r²SCAN+rVV10 differs by 4% on 22 barriers (of 74 meV per formula unit on average).", "In undoped crystals, on 24 barriers (of 106 meV per formula unit on average), the differences from the RPA are 5% for r²SCAN+rVV10, 7% for r²SCAN, 5% for PBEsol, 9% for LDA and 12% for HSE06.", "The free path is searched twice, the second time harder, and the lower sound one is kept. ", "Our DFT code warns that the Berry phases' mesh is coarse, but 2×2×4 k-points changed 15 polarisations by 0.3% at most.", "Another quasi-random arrangement of the dopants changed 48 uniform barriers by 11% on average, and 37 meV per formula unit at most."], "starting_state": {"r²SCAN+rVV10": {"a_b_c_A": [5.263, 5.033, 5.071], "volume_per_cation_site_A3": 33.58, "by_element": {"Nb": {"coordination": 5.9, "bond_A": 2.019, "bader_charge_e": 2.86}, "Zr": {"coordination": 6.7, "bond_A": 2.14, "bader_charge_e": 2.69}, "O": {"coordination": 3.2, "bond_A": 2.119, "bader_charge_e": -1.31}}, "mean_anion_shifts_from_fluorite_A": {"tetragonal_along_a": 0.367, "polar_along_c": 0.296, "antipolar_along_c": 0.295}}, "gap_eV": {"r²SCAN+rVV10": 3.38, "HSE06": 4.47}}, "uniform_reversal": {"by the tetragonal structure": {"motion": "The threefold oxygens go back through their fluorite sites, and the same layers end polar.", "barrier_meV_per_formula_unit": {"r²SCAN+rVV10": 41.8, "r²SCAN": 37.3, "PBEsol": 42.5, "LDA": 39.6, "HSE06": 37.0}, "HSE06_along_the_band": {"about": "The r²SCAN+rVV10 top is image 9, where the start is 0. HSE06 was run on each inner image whose r²SCAN+rVV10 energy over the start is positive and exceeds 80% of HSE06's at that top, and its highest counts as its top. Its own path wasn't relaxed.", "energy_by_image_meV_per_formula_unit": {"3": 24.3, "4": 28.8, "8": 35.3, "9": 37.0, "10": 23.8}}, "polarisation_uC_per_cm2": {"r²SCAN+rVV10": 54.8, "r²SCAN": 51.4, "PBEsol": 55.7, "LDA": 58.6}, "steepest_slope_as_a_field_there_and_back_MV_per_cm": {"r²SCAN+rVV10": [8.7, 10.1], "r²SCAN": [8.7, 6.2], "PBEsol": [9.2, 10.3], "LDA": [9.8, 9.5]}, "reversed_state's_energy_meV_per_formula_unit": {"r²SCAN+rVV10": 4.9, "r²SCAN": 5.0, "PBEsol": 4.7, "LDA": 5.1}, "r²SCAN+rVV10": {"tetragonal_minimum": "a distorted one, in which only 67% of the Hf and Zr that could have eight bonds keep them", "anions'_mean_travel_against_the_cations_A": 0.583, "effective_charge_of_an_anion_over_that_travel_e": -1.97, "images": {"charge_switched_uC_per_cm2": [0.0, 8.5, 17.2, 25.3, 32.0, 46.9, 59.6, 66.2, 74.1, 80.9, 92.8, 101.7, 109.7], "energy_meV_per_formula_unit": [0.0, 6.9, 21.9, 34.2, 37.5, 27.5, 19.0, 26.5, 38.0, 41.9, 31.2, 13.1, 4.9], "largest_force_left_eV_per_A": 0.05}}, "top": {"r²SCAN+rVV10": {"a_b_c_A": [5.255, 5.074, 5.079], "volume_per_cation_site_A3": 33.86, "by_element": {"Nb": {"coordination": 5.0, "bond_A": 1.968, "bader_charge_e": 2.85}, "Zr": {"coordination": 6.3, "bond_A": 2.131, "bader_charge_e": 2.69}, "O": {"coordination": 3.0, "bond_A": 2.107, "bader_charge_e": -1.31}}, "mean_anion_shifts_from_fluorite_A": {"tetragonal_along_a": 0.325, "polar_along_c": -0.13, "antipolar_along_c": -0.103}}, "gap_eV": {"r²SCAN+rVV10": 3.42, "HSE06": 4.5}}}, "with the layers changing roles": {"motion": "The spacer layers turn polar as the polar ones turn into spacers. Halfway is the Pbcn structure, or the tetragonal one where the antipolar shift vanishes.", "barrier_meV_per_formula_unit": {"r²SCAN+rVV10": 42.8, "r²SCAN": 36.7, "PBEsol": 43.5, "LDA": 45.5, "HSE06": 37.0}, "polarisation_uC_per_cm2": {"r²SCAN+rVV10": 56.0, "r²SCAN": 52.5, "PBEsol": 56.9, "LDA": 59.8}, "steepest_slope_as_a_field_there_and_back_MV_per_cm": {"r²SCAN+rVV10": [9.8, 7.2], "r²SCAN": [8.5, 5.9], "PBEsol": [9.9, 6.9], "LDA": [11.1, 7.9]}, "reversed_state's_energy_meV_per_formula_unit": {"r²SCAN+rVV10": 9.8, "r²SCAN": 11.5, "PBEsol": 9.5, "LDA": 7.3}, "antipolar_shift_near_halfway_A": {"r²SCAN+rVV10": 0.08, "r²SCAN": 0.07, "PBEsol": 0.05, "LDA": 0.02}, "r²SCAN+rVV10": {"anions'_mean_travel_against_the_cations_A": 0.595, "effective_charge_of_an_anion_over_that_travel_e": -1.97, "images": {"charge_switched_uC_per_cm2": [0.0, 5.0, 10.0, 14.9, 20.1, 25.2, 31.1, 37.7, 45.1, 52.7, 64.2, 75.7, 77.7, 81.7, 87.9, 92.9, 97.8, 102.4, 107.3, 112.1], "energy_meV_per_formula_unit": [0.0, 2.4, 9.1, 18.6, 28.9, 37.1, 42.0, 43.0, 41.6, 39.2, 35.8, 39.3, 39.3, 39.0, 36.6, 31.5, 24.8, 17.8, 12.1, 9.8], "largest_force_left_eV_per_A": 0.06}}, "top": {"r²SCAN+rVV10": {"a_b_c_A": [5.274, 5.067, 5.073], "volume_per_cation_site_A3": 33.89, "by_element": {"Nb": {"coordination": 5.2, "bond_A": 1.983, "bader_charge_e": 2.86}, "Zr": {"coordination": 6.2, "bond_A": 2.127, "bader_charge_e": 2.69}, "O": {"coordination": 2.9, "bond_A": 2.103, "bader_charge_e": -1.31}}, "mean_anion_shifts_from_fluorite_A": {"tetragonal_along_a": 0.328, "polar_along_c": 0.091, "antipolar_along_c": 0.113}}, "gap_eV": {"r²SCAN+rVV10": 3.57, "HSE06": 4.67}}}, "across the cation planes": {"motion": "The threefold oxygens go on through a plane of cations, by the Pbcm structure. That moves charge the opposite way to the other two routes.", "barrier_meV_per_formula_unit": {"r²SCAN+rVV10": 132.6, "r²SCAN": 144.8, "PBEsol": 136.2, "LDA": 133.0, "HSE06": 162.9}, "polarisation_uC_per_cm2": {"r²SCAN+rVV10": 66.7, "r²SCAN": 69.3, "PBEsol": 66.4, "LDA": 65.5}, "steepest_slope_as_a_field_there_and_back_MV_per_cm": {"r²SCAN+rVV10": [14.6, 17.2], "r²SCAN": [15.0, 18.5], "PBEsol": [15.6, 18.3], "LDA": [16.4, 18.0]}, "reversed_state's_energy_meV_per_formula_unit": {"r²SCAN+rVV10": 1.0, "r²SCAN": 0.7, "PBEsol": 0.9, "LDA": 1.6}, "r²SCAN+rVV10": {"anions'_mean_travel_against_the_cations_A": 0.69, "effective_charge_of_an_anion_over_that_travel_e": -2.03, "images": {"charge_switched_uC_per_cm2": [0.0, 8.7, 20.0, 34.0, 50.1, 67.6, 86.4, 102.7, 115.7, 125.4, 133.5], "energy_meV_per_formula_unit": [0.0, 7.9, 34.9, 77.4, 116.7, 132.7, 115.7, 77.8, 32.0, 8.1, 1.0], "largest_force_left_eV_per_A": 0.05}}, "top": {"r²SCAN+rVV10": {"a_b_c_A": [5.285, 4.966, 4.999], "volume_per_cation_site_A3": 32.8, "by_element": {"Nb": {"coordination": 5.4, "bond_A": 2.004, "bader_charge_e": 2.84}, "Zr": {"coordination": 6.2, "bond_A": 2.125, "bader_charge_e": 2.67}, "O": {"coordination": 3.0, "bond_A": 2.096, "bader_charge_e": -1.31}}, "mean_anion_shifts_from_fluorite_A": {"tetragonal_along_a": 0.368, "polar_along_c": 0.642, "antipolar_along_c": 0.646}}, "gap_eV": {"r²SCAN+rVV10": 3.45, "HSE06": 4.53}}}}, "easiest_uniform_route": {"r²SCAN+rVV10": "by the tetragonal structure or with the layers changing roles (within 2 meV)", "r²SCAN": "with the layers changing roles or by the tetragonal structure (within 2 meV)", "PBEsol": "by the tetragonal structure or with the layers changing roles (within 2 meV)", "LDA": "by the tetragonal structure", "HSE06": "by the tetragonal structure or with the layers changing roles (within 2 meV)"}, "lowest_free_path_found": {"search": "PET-MAD relaxed 14 paths, towards 3 reversed states. The one that was kept, by its r²SCAN+rVV10 top, began as the route with the layers changing roles, taken as a moving front. It has 3 high summits in PET-MAD, of which r²SCAN+rVV10 refined 1.", "barrier_meV_per_formula_unit": {"r²SCAN+rVV10": 30.0, "r²SCAN": 26.4, "PBEsol": 29.8, "LDA": 30.6, "HSE06": 24.4}, "r²SCAN+rVV10": {"barrier_eV_per_cell": 0.96, "barrier_over_the_lowest_uniform_one": 0.72, "rows_of_oxygen_at_the_top": {"under a fifth of the way": 7, "on their way": 7, "over four fifths of the way": 2}}, "top": {"r²SCAN+rVV10": {"a_b_c_A": [5.261, 5.069, 5.077], "volume_per_cation_site_A3": 33.85, "by_element": {"Nb": {"coordination": 5.4, "bond_A": 1.984, "bader_charge_e": 2.86}, "Zr": {"coordination": 6.3, "bond_A": 2.13, "bader_charge_e": 2.69}, "O": {"coordination": 3.0, "bond_A": 2.106, "bader_charge_e": -1.31}}, "mean_anion_shifts_from_fluorite_A": {"tetragonal_along_a": 0.33, "polar_along_c": 0.137, "antipolar_along_c": 0.126}}, "gap_eV": {"r²SCAN+rVV10": 3.59, "HSE06": 4.67}}}, "changes": {"from": "ZrO2, stress-free", "the barrier to uniform reversal by the tetragonal structure, in meV per formula unit": {"r²SCAN+rVV10": -0.4, "r²SCAN": -3.5, "PBEsol": 1.0, "LDA": 0.6, "HSE06": -4.1, "methods_agree_on_the_sign": "too close to tell"}, "the barrier to uniform reversal with the layers changing roles, in meV per formula unit": "Not compared, as the two cases' bands pass by different structures halfway.", "the barrier to uniform reversal across the cation planes, in meV per formula unit": {"r²SCAN+rVV10": 3.5, "r²SCAN": 2.4, "PBEsol": 1.4, "LDA": 2.3, "HSE06": -0.9, "methods_agree_on_the_sign": "too close to tell"}, "the barrier on the lowest free path found, in meV per formula unit": {"r²SCAN+rVV10": -12.2, "r²SCAN": -14.4, "PBEsol": -11.8, "LDA": -7.7, "HSE06": -16.5, "methods_agree_on_the_sign": "yes", "note": "The two paths lead to different reversed states, by different routes, which the methods can rank differently. The two paths differ in kind, as only one has its rows in step at its top."}, "the polarisation that reverses by the tetragonal structure, in μC/cm²": {"r²SCAN+rVV10": 1.1, "r²SCAN": -0.3, "PBEsol": 1.2, "LDA": 2.2, "methods_agree_on_the_sign": "too close to tell"}, "the polarisation that reverses across the cation planes, in μC/cm²": {"r²SCAN+rVV10": 0.2, "r²SCAN": 1.5, "PBEsol": 0.2, "LDA": -0.6, "methods_agree_on_the_sign": "no"}}, "r²SCAN+rVV10_structure_at_the_top_by_the_tetragonal_structure": {"cell_A": [[10.51, 0.0, 0.0], [0.0, 10.148, 0.0], [0.0, 0.0, 10.159]], "fractional_positions": {"Nb": "0.9950 0.0027 0.0332; 0.2618 0.5017 0.2791; 0.4928 0.5024 0.5318; 0.5081 0.7482 0.7775", "Zr": "0.9983 0.0135 0.5268; 0.0121 0.2429 0.2762; 0.0018 0.2497 0.7682; 0.9879 0.5006 0.0311; 0.9953 0.5027 0.5295; 0.0088 0.7471 0.2839; 0.0148 0.7507 0.7792; 0.2656 0.0151 0.2869; 0.2436 0.0125 0.7645; 0.2422 0.2431 0.0264; 0.2429 0.4866 0.7724; 0.2501 0.7428 0.0210; 0.2450 0.7544 0.5228; 0.4882 0.0051 0.0322; 0.4843 0.0120 0.5353; 0.5127 0.2401 0.2901; 0.5031 0.2548 0.7696; 0.4912 0.4979 0.0214; 0.5053 0.7448 0.2801; 0.7553 0.9975 0.2837; 0.7523 0.0051 0.7785; 0.7318 0.2488 0.0261; 0.7477 0.2419 0.5261; 0.7575 0.5029 0.2787; 0.7649 0.5078 0.7788; 0.7431 0.7500 0.0340; 0.7500 0.7479 0.5314", "O": "0.1469 0.1052 0.1452; 0.1054 0.1084 0.3877; 0.1229 0.1172 0.6578; 0.0859 0.1099 0.9069; 0.0765 0.3444 0.1102; 0.1660 0.3735 0.3498; 0.0917 0.3843 0.6452; 0.1580 0.3427 0.8730; 0.1538 0.6139 0.1640; 0.1041 0.6229 0.4121; 0.1585 0.6319 0.6621; 0.1027 0.6138 0.9110; 0.0776 0.8543 0.1117; 0.1651 0.8582 0.3653; 0.0877 0.8613 0.6205; 0.1727 0.8524 0.8682; 0.3955 0.1413 0.1528; 0.3762 0.1304 0.4026; 0.3958 0.1281 0.6695; 0.3372 0.1053 0.9144; 0.3264 0.4012 0.1324; 0.4290 0.4054 0.3771; 0.3651 0.4144 0.6387; 0.3977 0.3660 0.8960; 0.4014 0.6387 0.1394; 0.3496 0.6283 0.3949; 0.4187 0.6586 0.6293; 0.3538 0.6212 0.8851; 0.3332 0.8928 0.1286; 0.4097 0.8804 0.3896; 0.3355 0.8961 0.6296; 0.4211 0.8654 0.8851; 0.6459 0.1162 0.1565; 0.6160 0.1088 0.4094; 0.6418 0.1229 0.6560; 0.5899 0.1271 0.9056; 0.5753 0.3560 0.1282; 0.6735 0.3491 0.3706; 0.5912 0.3634 0.6148; 0.6521 0.3760 0.8817; 0.6477 0.6116 0.1421; 0.5997 0.6071 0.3957; 0.6501 0.6092 0.6405; 0.5991 0.6259 0.8878; 0.5885 0.8646 0.1422; 0.6613 0.8547 0.3891; 0.5891 0.8638 0.6504; 0.6632 0.8679 0.8924; 0.9002 0.1258 0.1421; 0.8600 0.1336 0.3925; 0.8853 0.1320 0.6432; 0.8410 0.1427 0.8932; 0.8300 0.3871 0.1291; 0.9197 0.3887 0.3799; 0.8407 0.3839 0.6344; 0.9090 0.3964 0.8792; 0.8977 0.6306 0.1573; 0.8531 0.6313 0.4046; 0.9017 0.6304 0.6562; 0.8526 0.6419 0.9035; 0.8398 0.8886 0.1351; 0.9090 0.8839 0.3885; 0.8403 0.8834 0.6443; 0.9217 0.9001 0.8888"}}, "run_times": ["tighter r²SCAN+rVV10 relaxations of the phases in our DFT code, 12 runs (95 atoms): 39 to 160 s each on 8 vCPUs (AMD EPYC, Intel Xeon).", "one route's r²SCAN+rVV10 relaxations and elastic bands in our DFT code, with starts and steps from PET-MAD, 4 runs (95 atoms): 507 to 1,834 s each on 8 vCPUs (AMD EPYC).", "a search for paths with PET-MAD, and its r²SCAN+rVV10 saddles in our DFT code, 2 runs (95 atoms): 932 to 2,023 s each on 16 vCPUs (AMD EPYC).", "r²SCAN+rVV10 single points in our DFT code, with a search for lower electronic states and Bader charges (95 atoms): 1,054 s on 16 vCPUs (AMD EPYC).", "the phases, bands and saddle relaxed again in r²SCAN, in our DFT code, with steps from PET-MAD (95 atoms): 2,400 s on 8 vCPUs (AMD EPYC).", "tighter r²SCAN relaxations of the phases in our DFT code (95 atoms): 420 s on 8 vCPUs (Intel Xeon).", "r²SCAN single points in our DFT code, with a search for lower electronic states (95 atoms): 249 s on 16 vCPUs (AMD EPYC).", "the phases, bands and saddle relaxed again in PBEsol, in our DFT code, with steps from PET-MAD (95 atoms): 1,193 s on 8 vCPUs (AMD EPYC).", "tighter PBEsol relaxations of the phases in our DFT code (95 atoms): 311 s on 8 vCPUs (Intel Xeon).", "PBEsol single points in our DFT code, with a search for lower electronic states (95 atoms): 68 s on 16 vCPUs (AMD EPYC).", "the phases, bands and saddle relaxed again in LDA, in our DFT code, with steps from PET-MAD (95 atoms): 1,623 s on 8 vCPUs (AMD EPYC).", "tighter LDA relaxations of the phases in our DFT code (95 atoms): 161 s on 8 vCPUs (Intel Xeon).", "LDA single points in our DFT code, with a search for lower electronic states (95 atoms): 68 s on 16 vCPUs (AMD EPYC).", "HSE06 single points in our DFT code, with a search for lower electronic states (95 atoms): 57 s on one H200.", "r²SCAN+rVV10 single points in our DFT code, with a search for lower electronic states and Berry phases (95 atoms): 1,348 s on 16 vCPUs (AMD EPYC).", "r²SCAN single points in our DFT code, with a search for lower electronic states and Berry phases (95 atoms): 1,227 s on 16 vCPUs (AMD EPYC).", "PBEsol single points in our DFT code, with a search for lower electronic states and Berry phases (95 atoms): 345 s on 16 vCPUs (AMD EPYC).", "LDA single points in our DFT code, with a search for lower electronic states and Berry phases (95 atoms): 290 s on 16 vCPUs (AMD EPYC).", "r²SCAN+rVV10 single points in our DFT code, with a search for lower electronic states, 2 runs (95 atoms): 83 to 120 s each on 16 vCPUs (AMD EPYC, Intel Xeon).", "HSE06 single points in our DFT code, with a search for lower electronic states (95 atoms): 36 s on one H100."]}